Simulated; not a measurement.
{"material": "amorphous Nb₀.₈Y₀.₂O₂.₃ on Si", "family": "amorphous insulators on silicon, germanium and other cubic channels", "design": {"channel": "Si", "host": "Nb", "guest": "Y", "share": 0.2, "nitrogen": 0}, "what": "one cell of amorphous Nb₀.₈Y₀.₂O₂.₃", "formula": "Nb24Y6O69", "method": "Quenched from the melt with the learned potential PET-MAD, which also gave the vibrations, and relaxed with its cell in r²SCAN (our DFT code). The gap with vibrations is from one snapshot, so its difference from the gap at rest is noisy. A gap is at Γ. It passes over one filled level for every 20 anions, and up to as many empty ones that are spread over fewer than ten atoms. The number of empty levels that are passed over is 0 in r²SCAN, 0 in HSE06, and in dielectric-dependent PBE0 0 at rest and 1 in the snapshot. So those four gaps may not all end on the same level. With no empty level passed over in each, and the same filled ones, the gaps would be 3.59, 4.64, 5.54 and 5.26 eV. Our DFT code is version 0.2.0, and VASP is version 6.6.1, in our patched build r10. PET-MAD gives forces in two ways, as the gradient of its energy and by a quicker direct prediction, which needn't agree with it. This cell was quenched with the gradient, and the glasses in the method's own check against measurements with the direct forces. The optical permittivity is from r²SCAN in VASP.", "check_against_measurements": {"summary": "This method failed its check, against internal photoemission from one group on 12 channels and photoemission from seven groups on silicon. Between channels, a change in the insulator's conduction edge over the channel's valence edge was 0.68 eV off (root mean square), where 0.5 was allowed and predicting no change gives 0.70. A change of insulator was 0.69 eV off for electrons, against 0.64, and 0.87 for holes, against 0.92. Without silica, both were about twice as far off as predicting no change. Against internal photoemission, the conduction edges of insulators other than silica lay 0.5 eV too low on silicon, on average, and 0.5 eV too high on germanium. Barriers for holes were 0.7 eV too high on average, and Al₂O₃'s and HfO₂'s on silicon 0.9 to 2.3 eV too high. Nine of the alloy channels weren't compared, SiGe among them. The channel's gap, which the barrier for electrons subtracts, is unchecked, as are the density, the permittivity and the bonds.", "properties": {}}, "caveats": ["By our own rule, a cell is partly crystallised if its cations' strongest Bragg peak is over half a perfect crystal's. Glassy ones have 0.15 to 0.4 of it, and some lie between.", "The hybrid's gaps of these glasses can miss those of real films by about 2 eV either way. Silica's is 9.9 eV against a measured 8.9 (Afanas'ev and Stesmans, 2000)."], "quench_ps": 13.8, "partly_crystallised": false, "density_g_cm3": 3.957, "optical_permittivity_zz": 3.773, "gap_ev": {"r2scan": 3.595, "hse06": 4.64, "dielectric_dependent_pbe0": 5.543, "dielectric_dependent_pbe0_with_vibrations": 5.457}, "cations": {"Nb": {"anions_around": 5.417, "median_bond_angstrom": 1.952}, "Y": {"anions_around": 5.667, "median_bond_angstrom": 2.268}}, "largest_force_left_ev_angstrom": 0.054, "structure_from_learned_potential": {"lattice_angstrom": [[11.716, 0.0, 0.0], [0.0, 11.716, 0.0], [0.0, 0.0, 11.716]], "sites_fractional": [["O", 0.2279, 0.9347, 0.2635], ["O", 0.1283, 0.3795, 0.4111], ["O", 0.8444, 0.8464, 0.0118], ["Nb", 0.8528, 0.3229, 0.2762], ["Nb", 0.3935, 0.2075, 0.7865], ["O", 0.7897, 0.9938, 0.7294], ["Y", 0.0757, 0.0837, 0.9838], ["Nb", 0.9007, 0.8773, 0.4381], ["O", 0.5092, 0.4806, 0.3938], ["O", 0.1946, 0.8156, 0.8468], ["Y", 0.19, 0.4054, 0.5889], ["O", 0.4755, 0.2483, 0.3317], ["O", 0.599, 0.086, 0.3819], ["Nb", 0.2311, 0.9732, 0.4211], ["O", 0.8457, 0.2321, 0.1428], ["O", 0.2375, 0.9647, 0.0282], ["O", 0.7455, 0.2859, 0.9056], ["O", 0.8795, 0.4688, 0.3646], ["O", 0.2614, 0.801, 0.4521], ["O", 0.675, 0.5763, 0.9648], ["Nb", 0.4172, 0.6769, 0.7017], ["Nb", 0.0478, 0.7719, 0.8792], ["O", 0.8385, 0.6423, 0.139], ["O", 0.0879, 0.1463, 0.1622], ["O", 0.8087, 0.2255, 0.5998], ["O", 0.711, 0.2935, 0.3417], ["O", 0.5726, 0.0324, 0.6011], ["O", 0.1006, 0.4487, 0.7683], ["Nb", 0.7827, 0.522, 0.0585], ["O", 0.558, 0.277, 0.5558], ["Y", 0.6687, 0.8696, 0.6284], ["O", 0.9886, 0.9235, 0.8613], ["Nb", 0.3636, 0.3993, 0.3168], ["O", 0.616, 0.2012, 0.1145], ["Nb", 0.7861, 0.8059, 0.1517], ["Nb", 0.327, 0.8865, 0.1429], ["Y", 0.6961, 0.3235, 0.7123], ["O", 0.5273, 0.2788, 0.7905], ["O", 0.0216, 0.3719, 0.2287], ["Nb", 0.4947, 0.1307, 0.5149], ["O", 0.6387, 0.7619, 0.126], ["O", 0.3939, 0.8431, 0.758], ["Y", 0.187, 0.5972, 0.123], ["Nb", 0.7915, 0.9547, 0.876], ["Nb", 0.0348, 0.5016, 0.3577], ["Nb", 0.1513, 0.738, 0.5462], ["O", 0.2018, 0.4715, 0.9879], ["O", 0.8845, 0.0847, 0.967], ["O", 0.6766, 0.0458, 0.9447], ["O", 0.3793, 0.1551, 0.6331], ["O", 0.2113, 0.9665, 0.5937], ["O", 0.4548, 0.6357, 0.8455], ["O", 0.6261, 0.4738, 0.6291], ["O", 0.8299, 0.8077, 0.5562], ["O", 0.0942, 0.5895, 0.4984], ["O", 0.8753, 0.0301, 0.453], ["Nb", 0.6024, 0.9513, 0.306], ["Nb", 0.1141, 0.2333, 0.2863], ["O", 0.9976, 0.0609, 0.6495], ["O", 0.5442, 0.7268, 0.6303], ["Y", 0.573, 0.7383, 0.9485], ["O", 0.3154, 0.2501, 0.9347], ["O", 0.3435, 0.3663, 0.4797], ["O", 0.9443, 0.2282, 0.3742], ["O", 0.045, 0.2783, 0.5896], ["O", 0.7279, 0.9571, 0.2058], ["O", 0.475, 0.4097, 0.186], ["O", 0.8491, 0.4373, 0.7303], ["O", 0.4628, 0.9286, 0.2211], ["O", 0.7274, 0.4192, 0.1668], ["O", 0.6856, 0.8317, 0.8355], ["O", 0.0748, 0.2571, 0.9196], ["O", 0.2618, 0.2807, 0.2544], ["O", 0.3056, 0.7356, 0.1426], ["O", 0.0584, 0.8077, 0.6715], ["O", 0.2752, 0.5179, 0.273], ["O", 0.4206, 0.0589, 0.8515], ["Nb", 0.501, 0.4376, 0.5436], ["Nb", 0.1977, 0.3488, 0.891], ["O", 0.277, 0.3262, 0.7399], ["O", 0.0598, 0.8622, 0.4515], ["O", 0.1391, 0.1091, 0.4017], ["O", 0.4259, 0.8613, 0.9905], ["Nb", 0.9562, 0.4915, 0.8209], ["O", 0.191, 0.0388, 0.823], ["Nb", 0.753, 0.1775, 0.0126], ["Nb", 0.9393, 0.1756, 0.5401], ["O", 0.071, 0.7171, 0.0192], ["Nb", 0.5834, 0.3024, 0.2323], ["O", 0.2507, 0.6871, 0.6563], ["O", 0.6357, 0.8589, 0.4235], ["O", 0.9126, 0.4662, 0.9749], ["O", 0.9587, 0.6507, 0.8101], ["Nb", 0.3329, 0.9283, 0.8751], ["O", 0.3731, 0.0362, 0.4334], ["O", 0.8698, 0.8085, 0.2959], ["O", 0.3907, 0.5254, 0.6278], ["Nb", 0.104, 0.9641, 0.707], ["O", 0.0571, 0.6101, 0.2515]]}, "structure_after_r2scan": {"lattice_angstrom": [[11.311, -0.119, -0.171], [-0.119, 12.09, -0.086], [-0.171, -0.086, 11.872]], "sites_fractional": [["O", 0.2321, 0.9442, 0.2589], ["O", 0.1345, 0.4724, 0.4527], ["O", 0.8861, 0.829, 0.9845], ["Nb", 0.8587, 0.3396, 0.2692], ["Nb", 0.3805, 0.1848, 0.8153], ["O", 0.8, 0.9861, 0.7242], ["Y", 0.098, 0.1, 0.9706], ["Nb", 0.8705, 0.9075, 0.4095], ["O", 0.5195, 0.4492, 0.4136], ["O", 0.1788, 0.822, 0.8349], ["Y", 0.2036, 0.4035, 0.6103], ["O", 0.4734, 0.203, 0.3901], ["O", 0.6142, 0.0536, 0.3239], ["Nb", 0.2031, 0.9601, 0.4131], ["O", 0.8308, 0.2347, 0.1469], ["O", 0.2248, 0.955, 0.0195], ["O", 0.7411, 0.2751, 0.9205], ["O", 0.8747, 0.4672, 0.374], ["O", 0.2253, 0.8006, 0.4332], ["O", 0.6689, 0.5907, 0.9892], ["Nb", 0.4076, 0.6745, 0.6897], ["Nb", 0.0343, 0.7769, 0.8973], ["O", 0.8321, 0.6758, 0.1612], ["O", 0.0855, 0.1339, 0.1532], ["O", 0.8137, 0.2365, 0.6107], ["O", 0.7136, 0.28, 0.3419], ["O", 0.5713, 0.0208, 0.5789], ["O", 0.1105, 0.4566, 0.7824], ["Nb", 0.7925, 0.5504, 0.0769], ["O", 0.5463, 0.2652, 0.5926], ["Y", 0.6615, 0.87, 0.6403], ["O", 0.9983, 0.942, 0.8572], ["Nb", 0.3796, 0.3712, 0.33], ["O", 0.6179, 0.1307, 0.1275], ["Nb", 0.835, 0.8377, 0.1436], ["Nb", 0.3174, 0.8854, 0.1343], ["Y", 0.6921, 0.3104, 0.7355], ["O", 0.5174, 0.2575, 0.8226], ["O", 0.021, 0.353, 0.2317], ["Nb", 0.4657, 0.1222, 0.5365], ["O", 0.6539, 0.8281, 0.0983], ["O", 0.3949, 0.8402, 0.7504], ["Y", 0.2063, 0.5875, 0.1386], ["Nb", 0.805, 0.9553, 0.8702], ["Nb", 0.0178, 0.5477, 0.3853], ["Nb", 0.1249, 0.7675, 0.5557], ["O", 0.2204, 0.4647, 0.0033], ["O", 0.8978, 0.0949, 0.9524], ["O", 0.6816, 0.0429, 0.9218], ["O", 0.3671, 0.1358, 0.6604], ["O", 0.1988, 0.9294, 0.6003], ["O", 0.4546, 0.6415, 0.831], ["O", 0.62, 0.4588, 0.6615], ["O", 0.7887, 0.8311, 0.5139], ["O", 0.0089, 0.6674, 0.4888], ["O", 0.8556, 0.0497, 0.451], ["Nb", 0.6345, 0.9732, 0.1886], ["Nb", 0.0949, 0.2102, 0.2837], ["O", 0.0052, 0.0773, 0.6419], ["O", 0.5345, 0.725, 0.6153], ["Y", 0.5754, 0.7447, 0.9437], ["O", 0.278, 0.2186, 0.9502], ["O", 0.342, 0.3471, 0.4966], ["O", 0.9407, 0.234, 0.375], ["O", 0.0586, 0.2841, 0.5758], ["O", 0.7899, 0.9956, 0.118], ["O", 0.4833, 0.3169, 0.2159], ["O", 0.8482, 0.4343, 0.7594], ["O", 0.4654, 0.9481, 0.172], ["O", 0.7578, 0.44, 0.1744], ["O", 0.6923, 0.8308, 0.8294], ["O", 0.0536, 0.2816, 0.9202], ["O", 0.2464, 0.2679, 0.2947], ["O", 0.3087, 0.739, 0.1615], ["O", 0.0203, 0.8219, 0.6721], ["O", 0.3141, 0.4882, 0.2638], ["O", 0.4246, 0.0443, 0.876], ["Nb", 0.4987, 0.419, 0.5636], ["Nb", 0.1953, 0.3503, 0.9022], ["O", 0.282, 0.3176, 0.7638], ["O", 0.0332, 0.8945, 0.4563], ["O", 0.1114, 0.0951, 0.397], ["O", 0.4067, 0.8355, 0.9818], ["Nb", 0.9636, 0.4997, 0.838], ["O", 0.2023, 0.0414, 0.8114], ["Nb", 0.7639, 0.1623, 0.0143], ["Nb", 0.9381, 0.1867, 0.5375], ["O", 0.0957, 0.7084, 0.0162], ["Nb", 0.5875, 0.2066, 0.2751], ["O", 0.2343, 0.687, 0.6396], ["O", 0.7372, 0.8794, 0.2879], ["O", 0.9233, 0.5004, 0.9929], ["O", 0.9605, 0.6538, 0.8152], ["Nb", 0.3273, 0.9146, 0.8672], ["O", 0.3464, 0.028, 0.4567], ["O", 0.949, 0.8679, 0.2508], ["O", 0.3832, 0.519, 0.631], ["Nb", 0.0878, 0.9677, 0.7089], ["O", 0.0621, 0.5969, 0.2492]]}, "run_times": ["r²SCAN and HSE06 on the channel's crystal in our DFT code (8 atoms): 26 s on 16 vCPUs (Intel Xeon).", "melt and quench of the insulator on the channel with PET-MAD, 10 runs (216 atoms): 656 to 1,357 s each on 16 vCPUs (AMD EPYC, Intel Xeon).", "r²SCAN relaxation of the stack in our DFT code, 10 runs (216 atoms): 137 to 649 s each on 16 vCPUs (AMD EPYC, Intel Xeon).", "melt, quench and vibrations of the glass with PET-MAD, on its energy's gradient, 6 runs (99 atoms): 3,350 to 3,581 s each on 4 vCPUs (AMD EPYC).", "r²SCAN relaxation of the glass in our DFT code, 6 runs (99 atoms): 157 to 786 s each on 16 vCPUs (AMD EPYC, Intel Xeon).", "levels of the glass in our DFT code, once with HSE06 and twice with dielectric-dependent PBE0, 6 runs (99 atoms): 423 to 667 s each on 16 vCPUs (Intel Xeon)."]}